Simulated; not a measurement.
{"formula": "Ca2Au", "space_group": "Pnma", "property": "Bader charges", "method": {"name": "r²SCAN, with Bader's analysis of the density", "program": "our DFT code", "known_error": "In our tests on over 100 crystals, our DFT code's and VASP's mean charges of an element differed by 0.01 e in the median, and by about 0.3 e at most, in perchlorates, where our DFT code's match a calculation with all the electrons."}, "notes": ["Sites are numbered by element in the order of the structure's list, and are given only where an element's atoms differ by 0.05 e or more.", "A Bader charge is not an oxidation state: in a salt it's usually smaller, and in an alloy it also counts how the atoms share the space.", "Our own script averages the atoms' charges, and gives any maximum of the density on a bond between two like atoms of a non-metal or metalloid to those atoms.", "Electrons between the atoms, as in an electride, count as an atom's unless the density has a maximum there.", "The values leave out spin–orbit coupling."], "caution": "The crystal's structure or ground state is in some doubt; see the notes after the results.", "values": {"mean_charges_e": {"Ca": 1.28, "Au": -2.56}, "charges_of_unlike_sites_e": {"Ca1": 1.32, "Ca2": 1.25}, "mean_basin_volumes_Å3": {"Ca": 16.9, "Au": 52.2}}, "structure": {"cell": {"a": 7.886, "b": 4.653, "c": 9.364}, "sites": [["Ca", "4c", 0.0235, 0.25, 0.1663], ["Ca", "4c", 0.1458, 0.25, 0.5708], ["Au", "4c", 0.2544, 0.25, 0.8818]], "relaxed_in": "r²SCAN", "starting_structure": "a calculated one from the Alexandria database"}, "ground_state": {"method": "r²SCAN", "program": "our DFT code", "energy_above_hull_meV_per_atom": 5, "magnetic_order": "none"}, "notes_on_the_results": {"notes": ["The remaining notes are on the crystal's structure and ground state.", "Learned potentials relaxed some other structures of this formula and put them higher, and DFT didn't calculate them, so one may still be lower."]}, "run_times": {"this_property": ["Our DFT code, r²SCAN single point with Bader charges (12 atoms, 270 k-points): 15 s on 16 vCPUs (AMD EPYC)."]}}